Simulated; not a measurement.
{"formula": "C8H10FeO4", "space_group": "P-1", "property": "magnetocrystalline anisotropy and orbital moments", "method": {"name": "r²SCAN with spin–orbit coupling, in the projected form, by second variation", "program": "dft", "known_error": "On insulators with first-row d³ or high-spin d⁵ ions in our tests, it missed the measured anisotropy by up to 0.35 meV per magnetic atom. On eight of those in the DFT code, second variation missed by up to 0.13 meV, which was half of that crystal's measured value, and gave the wrong sign for one with a tiny anisotropy. r²SCAN has no unique form for spins that can tilt. On 60 random magnets with small cells, in the DFT code but with older PAW data and coarser k-meshes, the spin–orbit part in its multicollinear form, which we trust less, differed from the projected form's by a median of 21%, and had the other sign for 6. In the projected form, second variation came within 10% of self-consistent runs for 56 of the 58 of those that had both."}, "notes": ["The anisotropy is for 0 K, and includes the dipolar energy. We haven't tested the orbital moments against measurements.", "An element's sites are numbered as they come in the structure.", "The remaining notes are on the crystal's structure and ground state.", "Without a U, the gap in r²SCAN+rVV10 of a compound with moments on an open d shell can be several times too narrow.", "r²SCAN+rVV10 can choose the wrong magnetic order, or give one to a crystal that really has none."], "values": {"anisotropy_constant_MJ_per_m3": 0.03, "anisotropy_energy_meV_per_magnetic_atom": 0.039, "easy_axis": "[−0.35 1 −0.64]", "hard_axis": "[0.62 1 0.41]", "direction_is_clear_of_the_known_error": false, "orbital_moments_μB": {"spins along [−0.35 1 −0.64]": {"Fe": 0.039}, "spins along [1 −0.01 −0.07]": {"Fe": 0.036}}}, "structure": {"cell": {"a": 5.142, "b": 6.534, "c": 13.069, "alpha": 99.48, "beta": 100.93, "gamma": 102.25}, "sites": [["Fe", "2i", 0.2398, 0.3941, 0.4548], ["H", "2i", 0.0436, 0.9938, 0.1456], ["H", "2i", 0.0859, 0.9759, 0.6744], ["H", "2i", 0.1294, 0.704, 0.7859], ["H", "2i", 0.1629, 0.9408, 0.9612], ["H", "2i", 0.1771, 0.3449, 0.78], ["H", "2i", 0.258, 0.339, 0.9721], ["H", "2i", 0.312, 0.8234, 0.2188], ["H", "2i", 0.4708, 0.8476, 0.8466], ["H", "2i", 0.4514, 0.7593, 0.0336], ["H", "2i", 0.4853, 0.5107, 0.1552], ["C", "2i", 0.1678, 0.0074, 0.8899], ["C", "2i", 0.2681, 0.8644, 0.81], ["C", "2i", 0.2884, 0.9605, 0.7111], ["C", "2i", 0.3452, 0.2371, 0.9201], ["C", "2i", 0.3727, 0.8069, 0.6323], ["C", "2i", 0.3756, 0.3291, 0.8218], ["C", "2i", 0.4826, 0.1843, 0.7432], ["C", "2i", 0.5036, 0.2871, 0.6487], ["O", "2i", 0.1847, 0.6561, 0.5667], ["O", "2i", 0.293, 0.2424, 0.5733], ["O", "2i", 0.2763, 0.5782, 0.3476], ["O", "2i", 0.3784, 0.1773, 0.3635]], "relaxed_in": "r²SCAN+rVV10", "starting_structure": "a measured one from the Crystallography Open Database"}, "ground_state": {"method": "r²SCAN+rVV10", "program": "dft", "energy_above_hull_meV_per_atom": 115, "magnetic_order": "antiferromagnetic"}, "notes_on_the_results": {"notes": ["In the calculated order, spins are parallel out to 2.68 Å, and opposed in all of the Fe–Fe pairs at 3.38 Å. The real crystal's pattern can be another.", "Spin–orbit coupling is added to the collinear state by second variation. In r²SCAN the spin moments within atomic spheres are Fe ±3.44, O2 ±0.05, O3 ±0.05, O4 ±0.04 μB. Without spin–orbit coupling, and on a rough k-mesh, the gap is about 0.7 eV.", "The easiest direction comes out as [−0.35 1 −0.64]. Spins along [1 −0.01 −0.07] cost 0.0392 meV per magnetic atom more, and along [0.62 1 0.41], the hardest, 0.0831. The barrier between the first two is K = 0.0305 MJ/m³. K is less than semilocal functionals usually miss by in an insulator, so which direction is easier isn't settled.", "In meV per magnetic atom, the energy along [1 −0.01 −0.07] less that along [−0.35 1 −0.64] is made of +0.0152 from spin–orbit coupling in second variation and +0.0239 from the dipolar fields between the atoms (without a sample's shape). Half the change in each element's spin–orbit energy is Fe +0.0352, H +0.0000, C −0.0008, O −0.0163. That splits what two elements cause together equally between them, and would add up to the first part if second order were exact.", "Orbital moments are means over a site's atoms, projected on orthogonalised (Löwdin) atomic orbitals, in second variation, and positive where parallel to the atom's spin.", "The dipolar part is summed over the spin density of the run without spin–orbit coupling. It leaves out each atom's field on itself, taking an atom to be all the points that lie nearest to it. With touching spheres as the atoms, it would be +0.0216 meV per magnetic atom, in place of +0.0239.", "In its projected form, r²SCAN sees the spin density only along the direction that is being tested, so a tilt of the spins away from that direction has no exchange field.", "The finest k-mesh has 192 points, with a smearing of 0.05 eV. The directions are compared by their free energies at that smearing. The PAW data and the cutoff, of 594 eV, are the defaults of the DFT code."]}, "run_times": {"this_property": ["r²SCAN single point (92 atoms, 24 k-points, spin-polarised): 45 s on 8 vCPUs (Intel Xeon).", "NumPy and SciPy, dipolar sum over the spin density: 72 s on 8 vCPUs (Intel Xeon).", "r²SCAN single point with force-theorem magnetic anisotropy, continued from the converged state, 2 runs (92 atoms, 24 k-points, spin-polarised): 2.3 min and 9.8 min (192-point k-mesh for the non-self-consistent bands) on 8 vCPUs (Intel Xeon).", "Together these used 1.9 vCPU-hours."]}}